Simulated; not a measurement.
{"formula": "Y7FeCl12", "space_group": "R-3", "property": "a calculation that gave no result", "of": {"calculation": "a fit to the energies of spin orders", "settings": {"transition": "Néel"}}, "method": {"name": "a fit to the energies of spin orders, for the crystal as relaxed in r²SCAN+rVV10", "program": "The DFT code for the ground state"}, "notes": ["The remaining notes are on the crystal's structure and ground state.", "Without a U, the gap in r²SCAN+rVV10 of a compound with moments on an open d shell can be several times too narrow.", "r²SCAN+rVV10 can choose the wrong magnetic order, or give one to a crystal that really has none.", "r²SCAN puts the magnetic metals Cr, Fe and Co too low in energy beside many of their compounds, so this crystal's energy above the hull may be too high."], "caution": "The crystal's structure or ground state is in some doubt; see the notes after the results.", "structure": {"cell": {"a": 13.879, "c": 9.65}, "sites": [["Y", "3a", 0, 0, 0], ["Y", "18f", 0.0422, 0.1675, 0.3494], ["Fe", "3b", 0, 0, 0.5], ["Cl", "18f", 0.0204, 0.5844, 0.1597], ["Cl", "18f", 0.0464, 0.176, 0.8437]], "relaxed_in": "r²SCAN+rVV10", "starting_structure": "a guess, made by putting other elements into another crystal's structure, and relaxing or resizing it with learned potentials"}, "ground_state": {"method": "r²SCAN+rVV10", "program": "dft", "energy_above_hull_meV_per_atom": 40, "magnetic_order": "antiferromagnetic"}, "notes_on_the_results": {"notes": ["The calculation in r²SCAN+rVV10 gave no ordering temperature. The couplings were to be fitted to the energies of collinear orders. 6 runs were made, in cells of up to 40 atoms, of which 5 are left out, for moments that changed their sizes or directions. The k-meshes have 27 points. The order's distortion, which is averaged out of the structure, is left out of these runs too. It lowers the calculated order, so the model can understate that order's stability and its ordering temperature. That leaves too few to fix the couplings, so there are no values. Spins that turn over or change size with their order don't follow a Heisenberg model.", "The remaining notes are on the crystal's structure and ground state.", "In its magnetic order, a distortion strains the crystal by up to 0.8% and shifts atoms by up to 0.03 Å, which is averaged out in the structure that is given."]}, "run_times": {"this_calculation": ["r²SCAN+rVV10 single point, 6 runs (40 atoms, spin-polarised): from 13 s (3×3×3 k-mesh) to 2.8 min (18 k-points) on 16 vCPUs, summing to 7.3 min."]}}